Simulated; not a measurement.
{"formula": "CuPtS4", "space_group": "C2/c", "property": "phonon spectrum", "method": {"name": "harmonic phonons by finite displacements in r²SCAN+rVV10", "program": "The DFT code for the forces and phonopy 4.13 for the interpolation, with our own scripts for the force constants and sums", "known_error": "In our tests on crystals that r²SCAN makes magnetic metals, the highest optical frequency at Γ, without any longitudinal shift, was typically 4% from the measured one and at worst 19% (12 crystals), but it gave a stable ferromagnet (hcp Co) a large imaginary mode in two programs."}, "notes": ["The force constants are from frozen waves at 6 distinct wavevectors, on a superlattice that is at least 10 Å across. The softest waves were calculated again with more k-points.", "The electrons are smeared by 0.15 eV, which weakens any anomaly that comes from the Fermi surface.", "The sums over the modes are given whether or not the crystal survives to each temperature, and leave out anharmonicity, thermal expansion, the electrons' part and the spins' part.", "The k-points can move a metal's low modes far: in our tests a denser mesh raised one by half in one metal, and made a large imaginary one real in another.", "The spectrum is that of this magnetic state, and weak moments that the real metal lacks could hide an instability.", "An instability that the Fermi surface causes between the calculated wavevectors could be missed, as could a weak one to a uniform strain.", "The Debye temperature is that of a Debye spectrum with the same mean frequency, and can lie far from the usual one, which rests on the sound waves.", "Wavevectors q are in the reciprocal axes of the conventional cell.", "The values leave out spin–orbit coupling."], "caution": "Some of these results are doubtful; see the notes after them.", "structure": {"cell": {"a": 12.09, "b": 8.763, "c": 5.447, "beta": 115.51}, "sites": [["Cu", "4e", 0, 0.2206, 0.25], ["Pt", "4c", 0.25, 0.25, 0], ["S", "8f", 0.0695, 0.1413, 0.9482], ["S", "8f", 0.1863, 0.309, 0.5474]], "relaxed_in": "r²SCAN+rVV10", "starting_structure": "a calculated one from the Alexandria database"}, "values": {"has_imaginary_modes": null, "highest_frequency_cm-1": 478, "optical_frequencies_at_gamma_cm-1": [41, 61, 71, 86, 112, 118, 125, 129, 148, 169, 170, 178, 187, 189, 216, 220, 223, 256, 270, 276, 281, 327, 329, 353, 365, 365, 371, 397, 398, 444, 452, 466, 474], "frequencies_at_zone_boundary_cm-1": {"q = (1/2, 1/2, 0)": [7, 42, 49, 60, 62, 66, 81, 84, 122, 129, 138, 140, 169, 169, 178, 192, 201, 203, 220, 220, 261, 264, 274, 283, 328, 333, 349, 365, 365, 373, 396, 401, 449, 449, 470, 470], "q = (1, 0, 0)": [9, 25, 43, 45, 60, 75, 90, 106, 121, 127, 137, 146, 165, 168, 170, 173, 203, 220, 221, 222, 256, 265, 272, 290, 328, 338, 349, 357, 365, 386, 395, 396, 444, 454, 465, 473], "q = (0, 0, 1/2)": [40, 40, 53, 53, 102, 102, 106, 106, 115, 115, 126, 126, 146, 146, 197, 197, 217, 217, 218, 218, 242, 242, 257, 257, 340, 340, 355, 355, 378, 378, 392, 392, 462, 462, 473, 473], "q = (1/2, 1/2, 1/2)": [41, 44, 55, 64, 79, 94, 106, 119, 125, 126, 127, 133, 136, 152, 185, 204, 206, 209, 222, 230, 236, 242, 261, 262, 339, 342, 351, 373, 376, 379, 386, 390, 454, 463, 474, 478], "q = (1, 0, 1/2)": [48, 48, 62, 62, 99, 99, 105, 105, 115, 115, 132, 132, 147, 147, 193, 193, 217, 217, 221, 221, 242, 242, 256, 256, 342, 342, 362, 362, 377, 377, 388, 388, 462, 462, 473, 473]}, "dispersion_cm-1": {"(ζ, 0, 0)": {"ζ = 0": [0, 0, 0, 41, 61, 71, 86, 112, 118, 125, 129, 148, 169, 170, 178, 187, 189, 216, 220, 223, 256, 270, 276, 281, 327, 329, 353, 365, 365, 371, 397, 398, 444, 452, 466, 474], "ζ = 1/2*": [20, 40, 52, 56, 62, 65, 82, 82, 121, 129, 138, 139, 167, 170, 179, 189, 201, 204, 219, 222, 262, 264, 274, 283, 328, 333, 350, 363, 366, 374, 397, 401, 448, 449, 470, 470], "ζ = 1": [9, 25, 43, 45, 60, 75, 90, 106, 121, 127, 137, 146, 165, 168, 170, 173, 203, 220, 221, 222, 256, 265, 272, 290, 328, 338, 349, 357, 365, 386, 395, 396, 444, 454, 465, 473]}, "(0, ζ, 0)": {"ζ = 0": [0, 0, 0, 41, 61, 71, 86, 112, 118, 125, 129, 148, 169, 170, 178, 187, 189, 216, 220, 223, 256, 270, 276, 281, 327, 329, 353, 365, 365, 371, 397, 398, 444, 452, 466, 474], "ζ = 1/2*": [4, 19, 26, 52, 56, 75, 87, 109, 119, 126, 133, 148, 169, 170, 175, 177, 199, 218, 219, 223, 256, 267, 273, 286, 328, 333, 352, 360, 365, 379, 396, 397, 445, 453, 466, 474], "ζ = 1": [9, 25, 43, 45, 60, 75, 90, 106, 121, 127, 137, 146, 165, 168, 170, 173, 203, 220, 221, 222, 256, 265, 272, 290, 328, 338, 349, 357, 365, 386, 395, 396, 444, 454, 465, 473]}, "(0, 0, ζ)": {"ζ = 0": [0, 0, 0, 41, 61, 71, 86, 112, 118, 125, 129, 148, 169, 170, 178, 187, 189, 216, 220, 223, 256, 270, 276, 281, 327, 329, 353, 365, 365, 371, 397, 398, 444, 452, 466, 474], "ζ = 1/4*": [15, 37, 57, 65, 69, 90, 92, 105, 117, 118, 138, 144, 149, 151, 189, 190, 196, 214, 222, 226, 244, 263, 267, 268, 330, 337, 348, 364, 373, 375, 397, 398, 451, 453, 471, 475], "ζ = 1/2": [40, 40, 53, 53, 102, 102, 106, 106, 115, 115, 126, 126, 146, 146, 197, 197, 217, 217, 218, 218, 242, 242, 257, 257, 340, 340, 355, 355, 378, 378, 392, 392, 462, 462, 473, 473]}}, "density_of_states": {"bin_width_cm-1": 25, "percent_of_modes": [1, 5, 8, 4, 8, 9, 4, 6, 8, 4, 7, 1, 0, 7, 7, 8, 0, 1, 9, 1]}, "mean_frequency_cm-1": 234, "mean_frequency_by_element_cm-1": {"Cu": 153, "Pt": 121, "S": 282}, "debye_temperature_of_the_mean_frequency_K": 449, "widest_gap_cm-1": 43, "branch_groups": [{"branches": 24, "range_cm-1": [0, 290], "kinetic_energy_percent": {"S": 53, "Cu": 24, "Pt": 23}}, {"branches": 8, "range_cm-1": [327, 401], "kinetic_energy_percent": {"S": 92}}, {"branches": 4, "range_cm-1": [444, 478], "kinetic_energy_percent": {"S": 100}}], "zero_point_energy_meV_per_atom": 43.5, "vibrational_free_energy_meV_per_atom": {"50 K": 43, "100 K": 39, "200 K": 23, "298 K": -3, "600 K": -122, "1000 K": -338}, "vibrational_entropy_J_per_K_mol_atoms": {"50 K": 3.8, "100 K": 9.9, "200 K": 20.9, "298 K": 29.2, "600 K": 45.4, "1000 K": 57.9}, "isochoric_heat_capacity_J_per_K_mol_atoms": {"50 K": 5.9, "100 K": 12.1, "200 K": 19.2, "298 K": 21.9, "600 K": 24.1, "1000 K": 24.6}, "isochoric_specific_heat_at_298_K_J_per_g_K": 0.34, "mean_on_site_force_constant_N_per_m": {"Cu": 113, "Pt": 252, "S": 181}, "rms_displacement_along_one_axis_at_298_K_Å": null, "rms_displacement_along_one_axis_at_0_K_Å": null, "rms_displacement_by_axis_at_298_K_Å": null}, "ground_state": {"method": "r²SCAN+rVV10", "program": "dft", "energy_above_hull_meV_per_atom": 146, "magnetic_order": "antiferromagnetic"}, "notes_on_the_results": {"notes": ["No mode is imaginary at the wavevectors that were calculated. Between them the interpolation dips to 4i cm⁻¹ in a few modes, which is probably its own error. Calculated directly at q = (0, 1/3, 0), where it gave 4i, the lowest mode is 7 cm⁻¹.", "The mode of 7 cm⁻¹ at q = (1/2, 1/2, 0) is within the calculation's noise of zero, and so might be imaginary.", "The zone's boundary is listed only where a wave doubles the cell. The softest mode there has 42% of its kinetic energy on Pt, 36% on S and 22% on Cu, and moves the atoms mostly along b.", "The displacements are unsettled and may be far off, and the sums at 50 to 200 K are less sure than the rest, since they rest on the longest waves, which the interpolation makes too soft.", "It's calculated as a metal, without LO–TO splitting, so if the real crystal has a gap, the top of each band of modes may be too low.", "The forces are those of its calculated antiferromagnetic order at 0 K.", "The dispersion's lines are in the reciprocal axes of the conventional cell, and run from Γ up to the wave that doubles the primitive cell. A point with * is interpolated, which is least sure for the lowest branches, and can make a real mode imaginary. Here the interpolation may well make the lowest modes too soft.", "The remaining notes are on the crystal's structure and ground state.", "Only some starts reach its moments, and DFT often gives such a metal moments that the real one lacks, so this one's may not be real.", "The ground state's bands, in r²SCAN+rVV10, touch or overlap only slightly, and that functional can close a real gap."]}, "run_times": {"this_property": ["r²SCAN+rVV10 single point, 134 runs (spin-polarised): from 23 s (12 atoms, 256 k-points) to 15 min (24 atoms, 360 k-points) on 16 vCPUs, summing to 9.7 h.", "phonopy, phonon spectrum and thermal properties from given force constants (12 atoms): 2 s on 4 vCPUs (AMD EPYC).", "phonopy, phonon density of states from given force constants (12 atoms): 2 s on 4 vCPUs (AMD EPYC).", "phonopy, phonon dispersion from given force constants (12 atoms): 2 s on 4 vCPUs (AMD EPYC).", "Together these used 155 vCPU-hours."]}}